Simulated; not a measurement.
{"formula": "CuSbTe2", "space_group": "Pnma", "property": "effective masses", "method": {"name": "r²SCAN+rVV10 without spin–orbit coupling or phonons, as the bare bands' conductivity masses, averaged over each edge's carriers at 300 K", "program": "The DFT code and BoltzTraP2 26.3.1", "known_error": "In our tests against HSE06 with spin–orbit coupling, r²SCAN's mean masses were 8% off for the electrons of 12 semiconductors and 13% off for the holes of nine, which were mostly too light."}, "notes": ["The layers lie in the ab plane.", "By the lengths of its bonds it only just counts as layered, so the mass within its layers needn't be that of separate sheets.", "A carrier's mass is the harmonic mean over directions.", "The distance to the next band is the least at one k-point, among the states within 0.1 eV of the edge.", "Spin–orbit coupling on its heavy atoms can change the masses markedly.", "Coordinates of k are in the reciprocal axes of the conventional cell.", "The remaining notes are on the crystal's structure and ground state.", "r²SCAN+rVV10 puts Cu's and Ag's filled d levels too high, so such a compound's gap is typically 0.6 to 1.1 eV too narrow, and can close."], "caution": "The crystal's structure or ground state is in some doubt; see the notes after the results.", "structure": {"cell": {"a": 6.811, "b": 4.259, "c": 15.766}, "sites": [["Cu", "4c", 0.2373, 0.25, 0.1723], ["Sb", "4c", 0.2788, 0.25, 0.9442], ["Te", "4c", 0.1106, 0.25, 0.3253], ["Te", "4c", 0.3765, 0.25, 0.5979]], "relaxed_in": "r²SCAN+rVV10", "starting_structure": "a calculated one from the Alexandria database"}, "values": {"electron_mass_mₑ": 0.36, "electron_masses_by_direction_mₑ": {"along a": 0.24, "along b": 0.46, "along c": 0.53}, "electron_mass_within_layers_mₑ": 0.31, "electron_density_of_states_mass_mₑ": 0.93, "effective_density_of_conduction_states_at_300_K_per_cm3": 2.2e+19, "conduction_bottom_at": "near k = (0.5, 0.43, 0.46)", "distance_to_the_next_conduction_band_eV": 0.0, "hole_mass_mₑ": 0.96, "hole_masses_by_direction_mₑ": {"along b": 0.76, "along c": 1.0, "along a": 1.2}, "hole_mass_within_layers_mₑ": 0.93, "hole_density_of_states_mass_mₑ": 1.8, "effective_density_of_valence_states_at_300_K_per_cm3": 6.2e+19, "valence_top_at": "near k = (0, 0, 0.33)", "distance_to_the_next_valence_band_eV": 0.0}, "ground_state": {"method": "r²SCAN+rVV10", "program": "dft", "energy_above_hull_meV_per_atom": 22, "magnetic_order": "none"}, "notes_on_the_results": {"notes": ["Two bands meet at the conduction bottom, to within 5 meV.", "The remaining notes are on the crystal's structure and ground state.", "Learned potentials relaxed some other structures of this formula and put them higher, and DFT didn't calculate them, so one may still be lower."]}, "run_times": {"this_property": ["r²SCAN+rVV10 single point with band energies, 6 runs (16 atoms, 48 k-points): from 15 s (bands at 32 k-points) to 61 s (bands at 320 k-points) on 16 vCPUs, summing to 3.7 min.", "r²SCAN+rVV10 single point with band energies (16 atoms, 48 k-points, bands at 2 k-points): 18 s on 4 vCPUs (AMD EPYC).", "BoltzTraP2, band interpolation and Boltzmann transport (16 atoms, 10 bands, 653 irreducible k-points): 11 s on 4 vCPUs (Intel Xeon).", "Together these used 61 vCPU-minutes."]}}